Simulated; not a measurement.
{"formula": "BaGaH5", "space_group": "P2_1", "property": "Pockels effect", "method": {"name": "r²SCAN perturbation theory for χ⁽²⁾, the Raman tensors, the Born charges and the vibrations at Γ, in a clamped cell at 0 K and at low optical frequency", "program": "The DFT code, with our own scripts for combining those by Veithen, Gonze and Ghosez's formula", "known_error": "The error of these figures isn't known, since our tests against measurement counted no such run."}, "notes": ["The remaining notes are on the crystal's structure and ground state.", "The gap in r²SCAN is typically 20 to 30% too narrow, by our tests."], "caution": "Some of these results are doubtful; see the notes after them.", "structure": {"cell": {"a": 4.991, "b": 4.564, "c": 8.623, "beta": 90.03}, "sites": [["Ba", "2a", 0.2491, 0, 0.3375], ["Ga", "2a", 0.2514, 0.0892, 0.8586], ["H", "2a", -0.0037, 0.9839, 0.7627], ["H", "2a", 0.2477, 0.9724, 0.0283], ["H", "2a", 0.2507, 0.4965, 0.5162], ["H", "2a", 0.2513, 0.4359, 0.8415], ["H", "2a", 0.4894, 0.4842, 0.2333]], "relaxed_in": "r²SCAN", "starting_structure": "a calculated one from the Materials Project"}, "values": {"largest_r_pm_per_V": null, "largest_n3r_pm_per_V": null, "largest_n3r_over_the_permittivity_along_the_field_pm_per_V": null}, "ground_state": {"method": "r²SCAN", "program": "dft", "energy_above_hull_meV_per_atom": 0, "magnetic_order": "none"}, "notes_on_the_results": {"notes": ["This run failed a check, so its figures are only in these notes, as calculated, and aren't given as values. The polar vibrations' springs are so weak, above all that of the one at 157 cm⁻¹, that an error of 0.06 eV/Å² in the force constants could change the result by more than a quarter. That vibration's kinetic energy is 96% H.", "The electrons' response keeps r²SCAN's own gap, which is about 3.7 eV on its k-mesh, though a mesh can miss the band edges. The cell is clamped, as above its acoustic resonances, so the part that a piezoelectric strain adds is left out.", "r in pm/V, with its electrons' and its ions' parts in brackets, and x, y and z along a, b and c: r₂₂ = +0.62 (−0.25, +0.87), r₆₁ = +0.55 (−0.01, +0.56), r₃₂ = −0.49 (−0.37, −0.12), r₁₂ = +0.24 (−0.01, +0.25), r₅₂ = +0.04 (0.00, +0.04), r₄₃ = −0.04 (−0.37, +0.33), and the other independent entries are smaller.", "The largest coefficient for any polarisation of the light and direction of the field is 0.72 pm/V, for light polarised at θ = 88° from z and φ = 54° from x, and a field at θ = 87° from z and φ = −137° from x. The clamped permittivity along that field is 9.05.", "Of that coefficient, taken as positive, the electrons give −0.12 pm/V and the ions +0.84. The ions' largest parts come from the vibrations at 97 cm⁻¹ (+0.62 pm/V, with its kinetic energy 59% on Ga and 33% on Ba) and 157 cm⁻¹ (−0.50 pm/V, with 96% on H). With the force constants stiffer by an assumed error of 0.06 eV/Å², the largest r would be about 0.82 pm/V. With them as much softer, it could change far more.", "The electrons' refractive index n at low frequency is 1.917 for light polarised at θ = 1° from z and φ = 180° from x; 1.928 along b; 1.930 at θ = 89° from z and φ = 0° from x (x lies along a, and z is normal to a and b). A field E changes the refractive index n by −n³rE/2.", "The product n³r reaches 5.18 pm/V, for about the same light and field as r.", "The ratio of n³r to the clamped permittivity along the field reaches 0.60 pm/V, for light polarised at θ = 88° from z and φ = 62° from x, and a field at θ = 88° from z and φ = −117° from x. There n is 1.929, the clamped permittivity is 8.26, and r is 0.69 pm/V, of which the electrons give −0.17 pm/V and the ions +0.86. The ions' largest parts come from the vibrations at 591 cm⁻¹ (+0.45 pm/V, with its kinetic energy 99% on H) and 97 cm⁻¹ (−0.43 pm/V, with 68% on Ga and 29% on Ba). With the force constants stiffer by an assumed error of 0.06 eV/Å², the r in the largest n³r over the permittivity would be about 0.74 pm/V. With them as much softer, it could change far more.", "The remaining notes are on the crystal's structure and ground state.", "The crystal's structure is within 0.1 Å of space group Pmn2_1."]}, "run_times": {"this_property": ["r²SCAN DFPT Raman tensors and χ⁽²⁾ with their ground state (14 atoms, 32 k-points, 144-point k-mesh for the density and further k-points of its own for the field's response): 43 s on 16 vCPUs (AMD EPYC).", "r²SCAN DFPT Γ-point phonons, permittivity and Born charges with their ground state (14 atoms, 48 k-points, further k-points of its own for the field's response): 29 s on 16 vCPUs (AMD EPYC).", "Together these used 19 vCPU-minutes."]}}